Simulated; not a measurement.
{"formula": "Na2Mg2BiAs", "space_group": "P4mm", "property": "orbital make-up of the electronic states", "method": {"name": "r²SCAN+rVV10, with Löwdin's projections of the states", "program": "our DFT code", "known_error": "In our tests on 61 crystals, our DFT code and VASP agreed within 0.05 eV on a centre and 1 point on a share nine times in ten, but another choice of orbitals often changes a share by 10 to 60% of itself, and typically moves a centre by 0.1 eV, or by 0.3 for an early metal's d and 0.7 for a metal's p."}, "notes": ["Our DFT code projects the states on free atoms' orbitals, made orthogonal by Löwdin's method, and our own script averages over energy, so counts and shares are approximate.", "A shell's centre is the mean energy of the middle 80% of its filled states, over all its element's atoms, and its marks are the means around their 10% and 90% points. Its count includes its share of the bonds, so a formally empty shell has one too.", "Energies are from the valence-band top, and states are counted down to −17 eV. A shell may have gaps between its marks, so its centre is a mean and needn't be a level. Weight in a distant band can pull a mark far out, and the centre too.", "The shares of the highest filled and the lowest empty state are means over any states that are degenerate with them. Those within 0.3 eV can differ, since a flatter band nearby can outweigh that state.", "These states are calculated without spin–orbit coupling, which would split Bi 6p, and could mix or swap the make-up of the band edges.", "The remaining notes are on the crystal's structure and ground state.", "The ground state's two gaps alone don't show whether spin–orbit coupling has inverted the bands.", "Without spin–orbit coupling, the gap in r²SCAN+rVV10 of a compound of Pb, Bi or Po can be far wider than the real one, as it is in PbTe and Bi₂Te₃.", "With spin–orbit coupling a gap in r²SCAN+rVV10 is usually too narrow, unless the bands are inverted, so it needn't be nearer the real one than the gap without."], "caution": "Some of these results are doubtful; see the notes after them.", "values": {"filled_shells": {"Bi 6s": {"electrons_per_atom": 1.8, "centre_eV": -10.33, "lower_mark_eV": -10.7, "upper_mark_eV": -8.2}, "Bi 6p": {"electrons_per_atom": 4.8, "centre_eV": -1.71, "lower_mark_eV": -3.6, "upper_mark_eV": -0.4}, "As 4s": {"electrons_per_atom": 1.8, "centre_eV": -10.2, "lower_mark_eV": -10.6, "upper_mark_eV": -8.0}, "As 4p": {"electrons_per_atom": 4.9, "centre_eV": -2.06, "lower_mark_eV": -3.7, "upper_mark_eV": -0.9}}, "shares_within_0.3_eV_of_the_valence_band_top_percent": {"Bi 6p": 79, "As 4p": 15, "the rest": 6}, "shares_within_0.3_eV_of_the_conduction_band_bottom_percent": {"As 4s": 17, "Bi 6p": 9, "Bi 6s": 5, "As 4p": 5, "the rest": 64}, "shares_of_the_highest_filled_state_percent": {"Bi 6p": 78, "As 4p": 17, "the rest": 4}, "shares_of_the_lowest_empty_state_percent": {"As 4s": 20, "Bi 6s": 9, "Bi 6p": 7, "As 4p": 1, "the rest": 63}}, "structure": {"cell": {"a": 4.534, "c": 7.442}, "sites": [["Na", "1a", 0, 0, 0], ["Na", "1b", 0.5, 0.5, 0.2748], ["Mg", "2c", 0.5, 0, 0.6623], ["Bi", "1a", 0, 0, 0.4175], ["As", "1b", 0.5, 0.5, 0.8653]], "relaxed_in": "r²SCAN+rVV10", "starting_structure": "a calculated one from the Open Quantum Materials Database"}, "ground_state": {"method": "r²SCAN+rVV10", "program": "our DFT code", "energy_above_hull_meV_per_atom": 26, "magnetic_order": "none"}, "notes_on_the_results": {"notes": ["At the conduction-band bottom the band is so light that few k-points lie near it, so the shares within 0.3 eV of it may be off by 10 points.", "The rest of the states lies in shells that aren't named, such as most elements' outer s, or in no orbital, as between the atoms. At the conduction-band bottom it is so large that the named shells are a poor description. Most metals' empty p shells aren't projected on, so their neighbours' counts and shares take in part of that weight."]}, "run_times": {"this_property": ["Our DFT code, r²SCAN+rVV10 single point with density of states (6 atoms, 196 k-points, 1,152-point k-mesh for the density of states): 16 s on 16 vCPUs (Intel Xeon)."]}}